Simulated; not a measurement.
{"formula": "SrZn6Al4", "space_group": "P-6m2", "property": "relaxed structure and formation energy", "method": {"name": "r²SCAN", "program": "dft", "known_error": "On alloys and other crystals with few anions or none in our tests, it missed measured formation enthalpies by 0.05 eV per atom and volumes by 1.5% on average. Its competing phases and elements may have used any of our builds. Put on one zero, their energies agreed within 0.13 meV per atom in nine of ten, but about one magnetic run in fifty ended in another state."}, "notes": ["A learned potential took the relaxation's first steps, and DFT finished it. No distortion of lower symmetry was looked for, except any that an order of spins or orbitals brings, so the crystal may be unstable against one.", "The hull is built from a list of measured and predicted phases of these elements, in the same method. Most of those were relaxed by a learned potential and then loosely by DFT, which in a few left the potential's cell as it was.", "The states at the Fermi level are averaged over about 0.1 eV.", "A label such as Zn1 counts that element's sites, in the structure's order.", "The formation energy is relative to fcc Sr (ferromagnetic in r²SCAN, unlike the real metal; the moments lower that metal by about 8 meV per Sr atom), hcp Zn and fcc Al.", "Our list of phases has no other structure of this formula, so none was compared."], "structure": {"cell": {"a": 7.302, "c": 4.276}, "sites": [["Sr", "1a", 0, 0, 0], ["Zn", "3j", 0.537, 0.463, 0], ["Zn", "3k", 0.2058, 0.7942, 0.5], ["Al", "1c", "1/3", "2/3", 0], ["Al", "3k", 0.7938, 0.2062, 0.5]], "relaxed_in": "r²SCAN", "before_relaxation": {"source": "a calculated one from the Alexandria database", "space_group": "P-6m2", "cell": {"a": 7.347, "c": 4.376}, "sites": [["Sr", "1a", 0, 0, 0], ["Zn", "3j", 0.5387, 0.4613, 0], ["Zn", "3k", 0.2053, 0.7947, 0.5], ["Al", "1c", "1/3", "2/3", 0], ["Al", "3k", 0.7934, 0.2066, 0.5]]}}, "values": {"formation_energy_eV_per_atom": -0.078, "energy_above_hull_meV_per_atom": 121, "cohesive_energy_eV_per_atom": 2.35, "band_gap_eV": 0.0, "states_at_fermi_level_per_eV_per_atom": 0.28, "unenhanced_sommerfeld_coefficient_mJ_per_K2_per_mol_of_atoms": 0.65, "density_g_per_cm3": 4.94, "volume_Å3_per_atom": 17.95, "magnetic_order": "none", "dimensions_of_bonding": 3, "is_polar": false, "nearest_neighbours_Å": {"Zn–Al": 2.58, "Sr–Zn": 3.37}, "neighbours": {"Sr": "12 Zn (6 at 3.37 and 6 at 3.68 Å) and 6 Al at 3.37 Å", "Zn1": "5 Al (1 at 2.58 and 4 at 2.68 Å), 6 Zn (2 at 2.84 and 4 at 3.11 Å) and 2 Sr at 3.68 Å", "Zn2": "4 Al (2 at 2.61 and 2 at 2.68 Å), 6 Zn (2 at 2.79 and 4 at 3.11 Å) and 2 Sr at 3.37 Å", "Al1": "9 Zn (3 at 2.58 and 6 at 2.68 Å)", "Al2": "6 Zn (2 at 2.61 and 4 at 2.68 Å), 2 Al at 2.78 Å and 2 Sr at 3.37 Å"}, "lowest_mixture_of_other_formulas": [{"formula": "Sr4Zn51", "space_group": "R-3", "share_of_atoms": 0.532, "formation_energy_eV_per_atom": -0.219, "structure_is_from": "the Materials Project"}, {"formula": "SrZnAl3", "space_group": "I4mm", "share_of_atoms": 0.261, "formation_energy_eV_per_atom": -0.316, "structure_is_by_analogy": true}, {"formula": "Al", "share_of_atoms": 0.207}], "energy_above_that_mixture_meV_per_atom": 121}, "notes_on_the_results": {"notes": ["No lower state came from starting with parallel spins."]}, "run_times": {"relaxation_and_ground_state": ["The learned potential PET-MAD, first guess at the structure, which DFT may not use (11 atoms): 17 s on 4 vCPUs (Intel Xeon).", "r²SCAN single point, 5 runs (11 atoms): from 6 s (200 k-points, light settings) to 14 s (588 k-points) on 4 vCPUs (AMD EPYC), summing to 50 s.", "r²SCAN relaxation (11 atoms, 225 k-points, 5 steps): 28 s on 4 vCPUs (Intel Xeon).", "r²SCAN single point with band energies (11 atoms, 324 k-points, bands at 116 k-points): 8 s on 16 vCPUs (AMD EPYC).", "Together these used 8.5 vCPU-minutes."]}}